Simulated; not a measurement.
{"reaction": "[Ag(NH₃)(H₂O)]⁺ + NH₃ ⇌ [Ag(NH₃)₂]⁺ + H₂O", "what": "Binding of NH₃, to give Ag(I) with 2 × ammonia, at a net charge of +1", "ligand": {"name": "ammonia", "as_a_neutral_molecule": "NH₃", "SMILES_without_its_movable_protons,_and_with_its_donors_numbered": "[NH3:1]"}, "about": "An equilibrium in water at 25 °C and infinite dilution, of the sort that decides what wet etches, cleans and polishes dissolve and keep in solution. A complex here has one central atom, and is given in its lowest form found, with whatever number of bound waters that has. Ions and ligands are crossed to fill series, so many of these species would really precipitate, polymerise or react further, or form too slowly to be seen, and none of that is considered.", "series": ["Binding of NH₃, to give M(I) with 2 × ammonia, at a net charge of +1", "Binding of L, with a charge of 0, to give Ag(I) with 2 × L, at a net charge of +1", "Binding of NH₃, to give Ag(I) with n × ammonia, at a net charge of +1"], "method": {"solvent": "There are two models of the water, both inside a continuum. The fuller one gives each solute 12 explicit outer waters, beyond any that are bound to its centre. The other has no outer waters. The continuum has no hydrogen bonds, and hydrates small or highly charged ions too weakly, so without outer waters a reaction that neutralises charge is often too favourable by many powers of ten.", "structures": "The learned potential OrbMol-v2, with a cheap continuum and corrections from DFT, searched the number of bound waters, the donors, the protons' places, the shape and the conformation. The lowest forms were then relaxed in B3LYP-D4 by PySCF, in C-PCM water with SMD's radii, with def2-SVP on H to F, def2-TZVP on heavier atoms (less the main groups' f functions), and diffuse functions on N, chalcogens and halogens. They were ranked by their free energy in ωB97M-V, the main method, less 8 kJ/mol for each bound water, which is our estimate of its gain from outer waters. The lowest was given outer waters, as were any close second and any likely form with one or two more bound waters, which may last only among outer ones. The lowest of those was then taken, by that method and the potential's vibrations, or by DFT's own where those were in doubt. It's used in every method. The model with no outer waters uses the form from which that cluster was begun, which needn't be its own lowest. Except under its clusters, a species is described below as it is with no outer waters.", "outer_waters": "The learned potential searched about 250 arrangements of the outer waters on that form, and B3LYP-D4 relaxed the whole of the likeliest cluster in which the solute keeps its protons and ligands. Its vibrations are from one-sided differences of DFT's forces, less the potential's estimate of their anharmonic error. A solute X has the chemical potential of X(H₂O)₁₂, less that of (H₂O)₁₂ at a twelfth of the liquid's concentration. One minimum so stands for the liquid's many arrangements. Bound waters may come off as it relaxes, which leaves more than 12 outer ones, and those further ones are subtracted at water's own chemical potential. The solute's conformation isn't searched again among the waters, so it may keep an inner hydrogen bond that they would really open. A free ligand, or an ion with only water's ligands, usually has the mean of two or three independent searches. Any CCSD(T) value with outer waters is ωB97M-V's, plus what CCSD(T) changes in the reaction without them, in which each proton is for this counted as H₃O⁺ less H₂O. There is none if a species has another form among the waters.", "free_energies": "All methods share the terms for nuclear motion: a rigid rotor with B3LYP-D4's unscaled harmonic vibrations, from differences of its forces, with Grimme's free-rotor entropy for modes under about 100 cm⁻¹. Small imaginary wavenumbers, which waters' nearly free turns often give, count as real. The terms include the spin's multiplicity and the symmetry number, which for a complex and its clusters is that of its donors on the nearest ideal polyhedron, halved if it's chiral and its ligand isn't. A linear complex has the whole molecule's, if that is larger. Other forms, conformers and orbital degeneracy aren't counted. Solutes are at 1 mol/L, and water is the pure liquid.", "energies": "Final energies are single points by PySCF, in the def2-TZVPD basis with density fitting, in SMD's continuum of water at 25 °C, with SMD18's radii for Br and I and at least 2 Å for each metal. Elements past Kr have def2's scalar-relativistic core potentials, and there is no other relativity, no spin–orbit coupling and no counterpoise correction. The second continuum is C-PCM, with 1.2 times the van der Waals radii (1.32 Å for H, and at least 2.4 Å for metals) and no surface tensions. The values in a vacuum are on the same structures. There most ions with two or more negative charges don't bind their last electrons, which only the basis holds in. CCSD(T) is a composite estimate of its basis limit in a vacuum, with ωB97M-V's solvation energy added: Hartree–Fock in quadruple zeta, MP2's correlation extrapolated from triple and quadruple zeta (both by PySCF), and Psi4's DLPNO-CCSD(T) less its local MP2 in triple zeta, with its normal cut-offs, but for a tight one on pairs and looser ones on triples. The bases are jun-cc-pV(n+d)Z for H, B to F and Al to Cl, cc-pwCVnZ for the d block, and aug-cc-pwCVnZ less its highest diffuse shell for the heavier p block, with core potentials from Cu on. The d block's outer cores and the heavier p block's d shells are correlated, and other cores are frozen. On 14 small reactions of ours, the local approximation was 0.014 eV (0.6% of their mean size) from canonical CCSD(T) on average, and at most 0.04 eV (3%), and bound every complex a little too weakly.", "water": "With outer waters, a water molecule's chemical potential is the step from (H₂O)₁₂ to (H₂O)₁₃, by the means of about 16 searches of each. Without them, it's that of one molecule in the continuum, at 55.34 mol/L.", "properties": "Charges, spins and Wiberg's bond orders are of ωB97M-V's orbitals in SMD, in intrinsic atomic orbitals that are built on the free atoms' Hartree–Fock orbitals. The frontier levels are that calculation's too, where the lowest empty one is often a diffuse state, and the dipole is about the centre of mass.", "tests": "Of 464 species that were searched again with twice the starts, 13 came out over 14 kJ/mol lower with outer waters, which is 2.5 powers of ten in a constant, and 13 as much higher. The largest fall was 25 kJ/mol. Of 925 searches of outer waters on ions that had several, 1 ended over 25 kJ/mol above their middle one, or the lower of two. Such a stray is left out, but wouldn't be noticed in a complex with a ligand, which nearly always has only one. In 189 reactions with no outer waters, ωB97M-V/def2-QZVPPD was 2.9 kJ/mol from the main method on average (4.2% of their free energies' mean size). In 189 reactions with no outer waters, ωB97M-V by Psi4 was 0.9 kJ/mol from the main method on average (1.3% of their free energies' mean size).", "runs": "The runs below include those on rival forms, whose warnings needn't apply to the forms that are used."}, "results": [{"model": "with 12 outer waters", "equation": "[Ag(NH₃)(H₂O)]⁺ + NH₃ ⇌ [Ag(NH₃)₂]⁺ + H₂O", "known_error": "Against 553 binding constants that were measured, or follow from measured constants, ωB97M-V's values with 12 outer waters were 2.5 powers of ten off on average (50% of their mean size), with a mean error of +1.8. The other methods' average misses were: PBE0-D3(BJ) 3.3, r²SCAN-D4 2.9, CCSD(T) 2.5 (on 131). Between like-charged cases that differ only in the ion or the ligand, the 2741 changes were off by 67% of their measured mean size, and 92% of the 1754 of a power of ten or more had the right sign. Within one oxidation state, the 2708 changes were off by 67% of their measured mean size, and 92% of the 1736 of a power of ten or more had the right sign. The check of ωB97M-V, whose marks were 2 powers of ten, 50% and 85%, was missed. For the 270 with a ligand that we class, like this one, as binding by one donor, the mean error was +0.3, with a standard deviation of 1.9. For the 8 with this case's charges, the mean error was +0.3, with a standard deviation of 1.5. For the 23 with this ion, the mean error was +0.3, with a standard deviation of 2.7. For the 23 with this ligand, the mean error was +1.3, with a standard deviation of 1.1.", "scatter": "Independent searches of one solute's outer waters scatter by about 6 kJ/mol, which here is a standard deviation of about 1.5 in the value.", "log₁₀ K of binding": {"ωB97M-V": 3.5, "PBE0-D3(BJ)": 3.0, "r²SCAN-D4": 3.0}, "agreement": "The 3 methods agree in sign, and span 0.5, or 14% of ωB97M-V's value. They share the structures and the model of the water, whose errors aren't in that spread."}, {"model": "with no outer waters", "equation": "[Ag(NH₃)(H₂O)₃]⁺ + NH₃ ⇌ [Ag(NH₃)₂]⁺ + 3 H₂O", "known_error": "Against 553 binding constants that were measured, or follow from measured constants, ωB97M-V's values with no outer waters were 9.3 powers of ten off on average (185% of their mean size), with a mean error of +9.3. The other methods' average misses were: PBE0-D3(BJ) 10.0, r²SCAN-D4 10.1, LC-ωPBE-D3(BJ) 10.4, CCSD(T) 9.1 (on 188). Between like-charged cases that differ only in the ion or the ligand, the 2741 changes were off by 121% of their measured mean size, and 93% of the 1754 of a power of ten or more had the right sign. Within one oxidation state, the 2708 changes were off by 120% of their measured mean size, and 93% of the 1736 of a power of ten or more had the right sign. The check of ωB97M-V, whose marks were 2 powers of ten, 50% and 85%, was missed. For the 270 with a ligand that we class, like this one, as binding by one donor, the mean error was +6.9, with a standard deviation of 5.1. For the 8 with this case's charges, the mean error was +3.2, with a standard deviation of 1.3. For the 23 with this ion, the mean error was +4.9, with a standard deviation of 3.1. For the 23 with this ligand, the mean error was +3.0, with a standard deviation of 1.5.", "log₁₀ K of binding": {"ωB97M-V": 9.1, "PBE0-D3(BJ)": 11.2, "r²SCAN-D4": 10.1, "LC-ωPBE-D3(BJ)": 11.2, "CCSD(T)": 11.5}, "agreement": "The 5 methods agree in sign, and span 2.4, or 26% of ωB97M-V's value. They share the structures and the model of the water, whose errors aren't in that spread.", "in_another_continuum": {"ωB97M-V in C-PCM": 7.1}}], "free_energy's_parts_kJ_per_mol": {"ωB97M-V energy in a vacuum": 36.7, "ωB97M-V SMD solvation": -69.0, "B3LYP-D4 nuclear motion, with spin and symmetry": -19.5, "total with no outer waters": -51.8, "ωB97M-V change to the model with outer waters": 31.8, "total with 12 outer waters": -20.0}, "species": [{"species": "[Ag(NH₃)(H₂O)₃]⁺", "spin": "singlet", "coordination_number": 4, "shape": "irregular, and nearest to tetrahedral", "bonds_to_the_centre": [{"donor": "NH₃", "B3LYP-D4_lengths_Å": [2.203], "ωB97M-V_bond_orders": [0.27]}, {"donor": "H₂O", "B3LYP-D4_lengths_Å": [2.47, 2.471, 2.553], "ωB97M-V_bond_orders": [0.08, 0.08, 0.07]}], "ωB97M-V_charges_e": {"Ag": 0.72, "NH₃": 0.15, "H₂O, on average": 0.04}, "most_positive_proton": {"on": "O", "ωB97M-V_charge_e": 0.423, "B3LYP-D4_bond_length_Å": 0.97}, "ωB97M-V_levels_eV": {"highest filled": -9.921, "lowest empty": 0.398}, "ωB97M-V_dipole_D": 3.05, "ωB97M-V_SMD_solvation_energy_kJ_per_mol": -252.0, "CCSD_T1_diagnostic": 0.0105, "B3LYP-D4_zero_point_energy_kJ_per_mol": 280.8, "symmetry_number": 3, "searched": {"relaxations by the learned potential": 264, "constitutions ranked by DFT": 9, "forms that DFT began to relax": 8}, "other_forms": [{"form": "[Ag(NH₃)(H₂O)₂]⁺", "spin": "singlet", "shape": "T-shaped", "donors": {"NH₃": 1, "H₂O": 2}, "free_energy_above_it_with_no_outer_waters_kJ_per_mol": {"ωB97M-V": -6.7, "PBE0-D3(BJ)": -10.6, "r²SCAN-D4": -7.3, "LC-ωPBE-D3(BJ)": -11.2}}, {"form": "[Ag(NH₃)(H₂O)]⁺", "spin": "singlet", "shape": "linear", "donors": {"NH₃": 1, "H₂O": 1}, "free_energy_above_it_with_no_outer_waters_kJ_per_mol": {"ωB97M-V": -11.6, "PBE0-D3(BJ)": -17.3, "r²SCAN-D4": -10.7, "LC-ωPBE-D3(BJ)": -18.9}}], "forms_compared_with_outer_waters": {"about": "Each is from its own search, and as DFT left it. Their free energies are by ωB97M-V and the learned potential's vibrations, and are unsure by about 10 kJ/mol. ", "forms": [{"form": "[Ag(NH₃)(H₂O)]⁺", "spin": "singlet", "shape": "linear", "donors": {"NH₃": 1, "H₂O": 1}, "free_energy_kJ_per_mol": 0}, {"form": "[Ag(NH₃)(H₂O)₂]⁺", "spin": "singlet", "shape": "T-shaped", "donors": {"NH₃": 1, "H₂O": 2}, "free_energy_kJ_per_mol": 5}]}, "its_clusters_with_outer_waters": [{"its_form_in_this_cluster": {"form": "[Ag(NH₃)(H₂O)]⁺", "spin": "singlet", "shape": "linear", "donors": {"NH₃": 1, "H₂O": 1}}, "hydrogen_bonds_given_to_the_outer_waters": 4, "hydrogen_bonds_taken_from_them": 1, "ωB97M-V_charge_on_them_e": 0.18, "B3LYP-D4_bonds_to_the_centre_Å": {"NH₃": [2.129], "H₂O": [2.159]}, "ωB97M-V_chemical_potential_less_that_with_no_outer_waters_kJ_per_mol": 15.9}]}, {"species": "NH₃", "spin": "singlet", "most_positive_proton": {"on": "N", "ωB97M-V_charge_e": 0.304, "B3LYP-D4_bond_length_Å": 1.023}, "ωB97M-V_most_negative_donor's_charge_e": -0.91, "ωB97M-V_levels_eV": {"highest filled": -10.225, "lowest empty": 1.528}, "ωB97M-V_dipole_D": 2.06, "ωB97M-V_SMD_solvation_energy_kJ_per_mol": -13.8, "CCSD_T1_diagnostic": 0.0081, "B3LYP-D4_zero_point_energy_kJ_per_mol": 88.7, "symmetry_number": 3, "searched": {"relaxations by the learned potential": 88, "constitutions ranked by DFT": 1, "forms that DFT began to relax": 1}, "its_clusters_with_outer_waters": [{"hydrogen_bonds_given_to_the_outer_waters": 0, "hydrogen_bonds_taken_from_them": 1, "ωB97M-V_charge_on_them_e": -0.11, "ωB97M-V_chemical_potential_less_that_with_no_outer_waters_kJ_per_mol": 13.4}, {"hydrogen_bonds_given_to_the_outer_waters": 0, "hydrogen_bonds_taken_from_them": 1, "ωB97M-V_charge_on_them_e": -0.12, "ωB97M-V_chemical_potential_less_that_with_no_outer_waters_kJ_per_mol": 7.4}, {"hydrogen_bonds_given_to_the_outer_waters": 1, "hydrogen_bonds_taken_from_them": 1, "ωB97M-V_charge_on_them_e": -0.1, "ωB97M-V_chemical_potential_less_that_with_no_outer_waters_kJ_per_mol": 12.0}]}, {"species": "[Ag(NH₃)₂]⁺", "spin": "singlet", "coordination_number": 2, "shape": "linear", "bonds_to_the_centre": [{"donor": "NH₃", "B3LYP-D4_lengths_Å": [2.134, 2.134], "ωB97M-V_bond_orders": [0.29, 0.29]}], "ωB97M-V_charges_e": {"Ag": 0.66, "NH₃, on average": 0.17}, "most_positive_proton": {"on": "N", "ωB97M-V_charge_e": 0.342, "B3LYP-D4_bond_length_Å": 1.024}, "ωB97M-V_levels_eV": {"highest filled": -9.878, "lowest empty": 0.776}, "ωB97M-V_dipole_D": 0.01, "ωB97M-V_SMD_solvation_energy_kJ_per_mol": -242.4, "CCSD_T1_diagnostic": 0.0111, "B3LYP-D4_zero_point_energy_kJ_per_mol": 199.5, "B3LYP-D4_symmetric_stretch_of_the_bonds_to_the_centre_cm⁻¹": 366, "symmetry_number": 6, "searched": {"relaxations by the learned potential": 352, "constitutions ranked by DFT": 9, "forms that DFT began to relax": 6}, "B3LYP-D4_harmonic_wavenumbers_cm⁻¹": "35i 111 113 366 438 584 587 613 616 1199 1200 1577 1580 1581 1584 3457 3457 3562 3563 3563 3564", "B3LYP-D4_atoms_Å": "Ag 0.000 0.000 0.000; N -2.083 0.243 -0.395; H -2.639 0.208 0.464; H -2.442 -0.488 -1.014; H -2.283 1.141 -0.845; N 2.082 -0.241 0.398; H 2.425 0.454 1.068; H 2.291 -1.163 0.791; H 2.647 -0.143 -0.450", "its_clusters_with_outer_waters": [{"hydrogen_bonds_given_to_the_outer_waters": 2, "hydrogen_bonds_taken_from_them": 0, "ωB97M-V_charge_on_them_e": 0.07, "B3LYP-D4_bonds_to_the_centre_Å": {"NH₃": [2.134, 2.135]}, "ωB97M-V_chemical_potential_less_that_with_no_outer_waters_kJ_per_mol": 31.5}], "the_first_cluster's_B3LYP-D4_atoms_Å": "Ag 0.000 0.000 0.000; N -1.047 1.848 -0.203; H -0.505 2.552 -0.709; H -1.291 2.252 0.704; H -1.924 1.698 -0.717; N 1.049 -1.850 0.188; H 0.766 -2.358 1.030; H 0.845 -2.458 -0.615; H 2.063 -1.730 0.237; O -2.163 -1.652 -1.905; H -2.763 -2.249 -2.415; H -2.292 -1.915 -0.961; O -5.902 0.423 -2.900; H -6.623 0.216 -2.287; H -5.781 -0.401 -3.443; O -2.507 -2.228 0.770; H -3.002 -1.401 0.995; H -3.144 -2.948 0.894; O -1.197 -5.276 -0.424; H -2.170 -5.205 -0.557; H -1.050 -4.986 0.489; O -5.477 -1.767 -4.442; H -4.870 -2.428 -4.036; H -6.302 -2.258 -4.652; O -0.080 -3.488 -2.214; H -0.727 -2.748 -2.155; H -0.430 -4.142 -1.561; O -1.397 -4.612 -4.373; H -0.814 -4.223 -3.675; H -1.090 -4.224 -5.207; O -3.943 -5.046 -0.956; H -4.431 -4.566 -0.267; H -4.392 -5.904 -1.025; O -3.681 -3.507 -3.279; H -3.863 -4.092 -2.510; H -2.930 -3.933 -3.760; O -7.876 -3.067 -5.068; H -7.749 -3.939 -5.475; H -8.405 -3.247 -4.275; O -3.516 0.731 -1.550; H -3.027 -0.098 -1.772; H -4.379 0.653 -2.024; O -3.752 0.191 1.123; H -4.685 0.137 1.379; H -3.758 0.441 0.163"}], "run_times": ["a search by a learned potential (OrbMol-v2, with a cheap continuum), with single points by B3LYP-D4 in C-PCM water in PySCF, 4 runs (3 to 17 atoms): 18 to 107 s each on 8 vCPUs (AMD EPYC, Intel Xeon).", "relaxation of the likeliest forms by B3LYP-D4 in C-PCM water, in PySCF (17 atoms): 249 s on 8 vCPUs (Intel Xeon).", "a search by a learned potential (OrbMol-v2, with a cheap continuum), with single points and forces by B3LYP-D4 in C-PCM water in PySCF, 2 runs (14 to 15 atoms): 128 to 130 s each on 8 vCPUs (AMD EPYC).", "relaxation of the likeliest forms by B3LYP-D4 in C-PCM water, in PySCF, 4 runs (3 to 15 atoms): 17 to 275 s each on 4 vCPUs (AMD EPYC).", "vibrations by B3LYP-D4 in C-PCM water, in PySCF, 6 runs (3 to 14 atoms): 5 to 376 s each on 4 vCPUs (AMD EPYC).", "def2-TZVPD single points in PySCF, in four functionals in SMD water, and in ωB97M-V also in C-PCM and a vacuum, 8 runs (3 to 14 atoms): 11 to 235 s each on 4 vCPUs (AMD EPYC).", "a search of outer waters by a learned potential (OrbMol-v2, with a cheap continuum), 7 runs (40 to 50 atoms): 514 to 890 s each on 32 vCPUs (AMD EPYC).", "relaxation with outer waters by B3LYP-D4 in C-PCM water, in PySCF, 7 runs (40 to 50 atoms): 252 to 1,177 s each on 16 vCPUs (AMD EPYC, Intel Xeon).", "def2-TZVPD single points in PySCF, in three functionals in SMD water, 4 runs (45 to 50 atoms): 534 to 910 s each on 16 vCPUs (AMD EPYC, Intel Xeon).", "vibrations with outer waters by B3LYP-D4 in C-PCM water, in PySCF, 6 runs (40 to 50 atoms): 763 to 1,847 s each on 32 vCPUs (AMD EPYC, Intel Xeon).", "def2-TZVPD single points in PySCF, in three functionals in SMD water, 3 runs (40 atoms): 663 to 699 s each on 8 vCPUs (AMD EPYC).", "a search for forms with more bound waters by a learned potential (OrbMol-v2, with a cheap continuum), with single points by B3LYP-D4 in C-PCM water in PySCF (15 atoms): 29 s on 8 vCPUs (Intel Xeon)."]}